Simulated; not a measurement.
{"formula": "BaRu3O9", "space_group": "P2_1/m", "property": "altermagnetism and spin splitting", "method": {"name": "r²SCAN", "program": "dft", "known_error": "Its classing of a given order agreed with a second analysis for all 137 antiferromagnets in our tests, so it is as sure as the calculated order and structure."}, "notes": ["These values belong to the calculated collinear order, which may well not be the real one, and another order would have others.", "The remaining notes are on the crystal's structure and ground state.", "Without a U, r²SCAN can turn an insulating oxide or halide with moments into a metal.", "r²SCAN can give a metal moments that are too large, or that the real one lacks, and can choose the wrong order."], "caution": "The crystal's structure or ground state is in some doubt; see the notes after the results.", "values": {"is_altermagnet": false, "largest_spin_moment_within_a_sphere_μB": 0.98, "best_other_order_less_best_altermagnet_meV_per_magnetic_atom": -25}, "structure": {"cell": {"a": 5.674, "b": 7.535, "c": 7.824, "beta": 94.09}, "sites": [["Ba", "2e", 0.0312, 0.25, 0.4297], ["Ru", "2a", 0, 0, 0], ["Ru", "4f", 0.4718, 0.0033, 0.6971], ["O", "2e", 0.0393, 0.25, 1.0057], ["O", "2e", 0.4192, 0.25, 0.687], ["O", "2e", 0.4824, 0.25, 0.2967], ["O", "4f", 0.1736, 0.5195, 0.7931], ["O", "4f", 0.2901, 0.526, 0.1276], ["O", "4f", 0.2928, 0.5282, 0.4752]], "relaxed_in": "r²SCAN", "starting_structure": "a calculated one from the Alexandria database"}, "ground_state": {"method": "r²SCAN", "program": "dft", "energy_above_hull_meV_per_atom": 89, "magnetic_order": "antiferromagnetic"}, "notes_on_the_results": {"notes": ["In the calculated order, spins are opposed in all of the Ru2–Ru2 pairs at 3.12 Å and in all of the Ru1–Ru2 pairs at 3.69 Å. An element's sites are numbered as they come in the structure. The real crystal's pattern can be another.", "It isn't an altermagnet, since a translation takes one spin's atoms to the other's, which makes the two spins' bands the same at every k-point. Of the orders that were searched, the best altermagnet lies 25 meV per Ru higher. That compares the best order of each sort on the structure and k-points of the search's rougher runs, and so leaves out what each gains by relaxing.", "The remaining notes are on the crystal's structure and ground state.", "The ground state leaves out spin–orbit coupling, which is strong on Ru, and can change or remove the moments, and with them the order and any gap."]}}